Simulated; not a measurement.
{"formula": "Ta6RhIr", "space_group": "Pm-3", "property": "orbital make-up of the electronic states", "method": {"name": "r²SCAN, with Löwdin's projections of the states", "program": "our DFT code", "known_error": "In our tests on 61 crystals, our DFT code and VASP agreed within 0.05 eV on a centre and 1 point on a share nine times in ten, but another choice of orbitals often changes a share by 10 to 60% of itself, and typically moves a centre by 0.1 eV, or by 0.3 for an early metal's d and 0.7 for a metal's p."}, "notes": ["Our DFT code projects the states on free atoms' orbitals, made orthogonal by Löwdin's method, and our own script averages over energy, so counts and shares are approximate.", "A shell's centre is the mean energy of the middle 80% of its filled states, over all its element's atoms, and its marks are the means around their 10% and 90% points. Its count includes its share of the bonds, so a formally empty shell has one too.", "Energies are from the Fermi level, and states are counted down to −12 eV, or −17 for Ta 5d. A shell may have gaps between its marks, so its centre is a mean and needn't be a level. Weight in a distant band can pull a mark far out, and the centre too.", "Densities of states are of both spins, and are converged to about 5%, except beside narrow peaks and in dips. Those at the Fermi level are averaged over about 0.1 eV, so beside a steep edge they take in its tail.", "The rest of the states lies in shells that aren't named, such as most elements' outer s, or in no orbital, as between the atoms. Most metals' empty p shells aren't projected on, so their neighbours' counts and shares take in part of that weight.", "These states are calculated without spin–orbit coupling, which would split Ir 5d and Ta 5d."], "structure": {"cell": {"a": 5.139}, "sites": [["Ta", "6f", 0.2503, 0, 0.5], ["Rh", "1a", 0, 0, 0], ["Ir", "1b", 0.5, 0.5, 0.5]], "relaxed_in": "r²SCAN", "starting_structure": "a calculated one from the Open Quantum Materials Database"}, "values": {"filled_shells": {"Ta 5d": {"electrons_per_atom": 4.0, "centre_eV": -2.54, "lower_mark_eV": -5.1, "upper_mark_eV": -0.8}, "Rh 4d": {"electrons_per_atom": 8.1, "centre_eV": -3.42, "lower_mark_eV": -4.8, "upper_mark_eV": -1.6}, "Ir 5d": {"electrons_per_atom": 7.8, "centre_eV": -3.75, "lower_mark_eV": -5.2, "upper_mark_eV": -1.7}}, "states_at_the_fermi_level_per_eV_per_atom": 0.33, "mean_states_per_eV_per_atom_in_ranges_from_the_fermi_level": {"−1.5 to 0 eV": 0.75, "−0.3 to 0 eV": 0.36, "0 to 0.3 eV": 0.45, "0 to 1.5 eV": 0.87}, "shares_at_the_fermi_level_percent": {"Ta 5d": 70, "Rh 4d": 11, "Ir 5d": 7, "the rest": 12}, "states_at_the_fermi_level_per_eV_per_atom_of_its_element": {"Ta 5d": 0.31, "Rh 4d": 0.28, "Ir 5d": 0.19}}, "ground_state": {"method": "r²SCAN", "program": "our DFT code", "energy_above_hull_meV_per_atom": 1, "magnetic_order": "none"}, "notes_on_the_results": {"notes": ["Within 1.5 eV of the Fermi level the density of states, per eV and atom and averaged over about 0.1 eV, is highest (1.32) at +0.45 eV. It stays above half of that from +0.23 to +1.43 eV. Within 1.5 eV of the Fermi level it is lowest (0.33) at the Fermi level."]}, "run_times": {"this_property": ["Our DFT code, r²SCAN single point with density of states (8 atoms, 7×7×7 k-mesh, 13×13×13 k-mesh for the density of states): 27 s on 4 vCPUs (AMD EPYC)."]}}